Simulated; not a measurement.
{"material": "amorphous SiO₂/largely crystalline HfO₂ with an oxide layer of 75% Nb and 25% Ge", "family": "dipole layers between amorphous silica and largely crystalline hafnia", "design": {"dopant": "Ge", "codopant": "Nb", "share": 75}, "added_cations_1e14_per_cm2": {"Ge": 1.81, "Nb": 5.44}, "method": "Learned potentials made this structure. NEP89 quenched the two films, and PET-MAD relaxed them, and then, with every mass set to 25 u, melted the middle of the stack at 5000 K, held it at 3200 K for 4.5 ps, cooled it to 1400 K in 9 ps and then to 100 K, and relaxed it. r²SCAN at 500 eV (PAW, Γ point, dipole correction) then relaxed it for up to 12 steps, towards 0.12 eV/Å. Atoms tagged 0 stayed where the potentials put them, and those tagged 2 moved as one body. The undoped stacks' and crystalline oxides' values were calculated beforehand in the DFT code, with the same PAW files. A threshold shift is the vacuum step of a blank, which is the same stack with a layer of HfO₂, less this stack's.", "check_against_measurements": "This method missed its check: for six elements, differences between mean shifts were 0.32 V off, where 0.25 was allowed and predicting no change gives 0.44. That supports a large change's direction, and not its size. The other quantities are unchecked. No measured shift was compared for Ge. No measured shift was compared for Nb.", "limits": "There is no silicon channel, gate metal or fixed charge, and the layer was put at the interface by hand. The potentials have no explicit long-range electrostatics. PET-MAD's energies favour large dipoles more than r²SCAN's do, so it probably exaggerates differences between layers. The slab's free faces can set its gap. The melt's height is fixed by an assumed volume for each oxide, which the added thickness mostly repeats.", "note": "This is one small glass. Its step scatters from glass to glass by 0.6 to 1.2 V, depending on the layer, so only the mean of many is a prediction. A state's shares are as the DFT code divides it among the atoms, and another division would give other shares.", "zero_of_the_shifts": "The blank only adds HfO₂ to HfO₂, which should shift nothing, yet its vacuum step lies 0.26 ± 0.05 V from that of the stack with no layer, for an unknown cause. So the zero of these shifts is unsure by about that much, and those from the blank were mostly more negative than the measured ones. This layer's mean shift is negative from the blank and positive from the stack with no layer, so the calculation doesn't show which way it moves a threshold.", "threshold_shift_of_all_cells_V": {"mean": -0.16, "standard_error": 0.061, "cells": 126, "mean_from_the_stack_with_no_layer": 0.1}, "r2SCAN": {"vacuum_step_hafnia_less_silica_eV": -0.571, "slab_gap_eV": 2.633, "highest_filled_state_shares": {"O": 0.94, "Si": 0.0, "Hf": 0.05, "Ge": 0.0, "Nb": 0.0}, "lowest_empty_state_shares": {"O": 0.31, "Si": 0.0, "Hf": 0.02, "Ge": 0.0, "Nb": 0.66}, "threshold_shift_V": -0.719, "largest_force_left_eV_per_angstrom": 0.076, "dopants": {"Ge": {"effective_coordination_number": 4.46, "oxygen_bond_angstrom": 1.799, "share_of_its_oxygens_on_Si": 0.33, "share_of_its_oxygens_on_Hf": 0.44}, "Nb": {"effective_coordination_number": 4.44, "oxygen_bond_angstrom": 1.893, "share_of_its_oxygens_on_Si": 0.27, "share_of_its_oxygens_on_Hf": 0.36}}, "Si_O_Si_bridges": 42, "oxygens_on_one_Si": 12, "O_O_bonds": 0}, "structure_from_the_learned_potentials": {"cell_angstrom": [10.5, 10.5, 30.0], "elements": "O O O Si O Si Si Si Si O O O Si O O Si O O Si O Si O O Si O Si O Si O Si O O O O O Si O O Si O Si O O O O O O Si O O O O O O O Si O Si Si Si Si O Si O O O O O Si O O O O Hf O Hf Hf O O O O O O O O O Hf Hf O O O Hf O Hf O O O O Hf O Hf O O O Hf O Hf Hf O O O O Hf Hf Hf O Hf Hf O Hf O O O Hf Hf Hf O O O Hf O Hf O O O O O O O O Hf O O O O O Ge Nb O O O Nb O O Nb O Ge Nb O O O O O O O O Nb O O O Nb", "tags": "101001111001011111000011000010001111110101010010000100011110101101010100221221221222211121211122222122112111212212211112111122121221112121111222111111111111111111111111111", "positions_angstrom": [[2.783, 5.584, 10.219], [8.64, 5.703, 7.724], [2.329, 9.843, 9.307], [5.654, 4.928, 6.914], [6.681, 10.021, 9.023], [6.024, 0.943, 9.316], [8.266, 5.348, 13.257], [0.487, 8.152, 11.957], [1.588, 4.833, 9.406], [6.353, 4.644, 8.36], [8.553, 8.902, 7.606], [0.588, 4.157, 10.462], [1.719, 0.686, 8.705], [9.53, 2.178, 11.047], [9.386, 7.935, 11.735], [8.505, 0.986, 10.746], [4.202, 9.136, 12.341], [8.148, 0.151, 12.07], [2.967, 1.622, 6.136], [2.766, 3.223, 5.825], [8.082, 9.222, 9.103], [2.188, 3.916, 8.194], [7.896, 7.751, 9.75], [2.334, 2.125, 11.412], [8.873, 7.211, 5.577], [7.969, 4.474, 8.571], [9.904, 9.843, 5.565], [2.728, 4.519, 6.778], [7.26, 4.628, 14.254], [0.227, 0.651, 6.106], [0.451, 7.987, 6.946], [4.494, 1.259, 5.642], [9.435, 4.383, 12.562], [9.1, 10.298, 9.792], [8.497, 4.431, 10.077], [2.681, 8.307, 9.588], [1.644, 1.692, 10.007], [6.478, 8.265, 11.758], [8.563, 2.838, 6.183], [3.502, 3.312, 11.32], [8.208, 5.837, 6.153], [7.198, 1.744, 10.117], [2.876, 1.287, 7.73], [7.68, 2.261, 14.152], [8.455, 3.114, 7.796], [5.592, 3.574, 6.049], [7.587, 6.04, 11.962], [9.53, 8.482, 6.392], [0.432, 0.506, 7.721], [6.58, 5.996, 6.106], [1.726, 0.815, 5.443], [0.93, 7.041, 13.068], [4.114, 5.325, 7.04], [0.811, 6.047, 8.732], [7.326, 1.817, 5.767], [7.873, 7.499, 11.345], [3.023, 0.89, 12.162], [4.46, 0.209, 11.946], [4.9, 7.886, 11.569], [1.43, 6.865, 7.48], [9.62, 3.783, 11.05], [1.761, 5.754, 6.329], [0.316, 9.996, 14.229], [0.581, 9.615, 12.672], [8.563, 4.352, 5.497], [4.194, 8.026, 10.115], [5.712, 1.647, 7.881], [1.482, 7.968, 10.69], [5.797, 2.002, 6.31], [7.046, 10.156, 15.335], [2.737, 7.598, 8.111], [9.898, 2.016, 5.802], [8.223, 3.092, 22.743], [9.696, 10.091, 24.128], [9.558, 4.894, 20.663], [9.698, 3.092, 24.128], [1.859, 8.341, 23.024], [8.682, 0.224, 18.723], [0.492, 4.84, 24.495], [2.972, 6.591, 22.74], [7.988, 4.62, 16.994], [5.693, 6.593, 22.546], [8.551, 1.343, 24.556], [3.3, 4.842, 24.554], [8.221, 6.595, 22.744], [9.537, 1.432, 20.79], [5.482, 3.087, 20.45], [2.823, 8.279, 19.192], [0.492, 8.342, 24.498], [4.689, 6.318, 12.051], [5.692, 10.092, 22.547], [5.409, 9.981, 20.383], [6.838, 4.82, 20.864], [0.083, 6.675, 20.37], [0.446, 3.091, 22.54], [5.74, 1.341, 24.503], [2.974, 3.092, 22.739], [8.552, 8.344, 24.556], [4.446, 3.09, 24.13], [6.9, 1.266, 20.818], [7.109, 1.343, 23.032], [3.299, 1.342, 24.553], [2.415, 8.701, 17.116], [6.874, 2.968, 19.006], [7.111, 4.842, 23.03], [6.828, 8.273, 20.914], [5.412, 6.579, 20.422], [0.075, 10.2, 20.455], [0.443, 10.09, 22.541], [2.9, 4.68, 17.045], [0.444, 6.592, 22.541], [8.552, 4.844, 24.555], [0.186, 6.763, 14.82], [7.107, 8.343, 23.033], [1.861, 4.84, 23.024], [1.558, 1.328, 20.937], [2.747, 4.977, 19.193], [2.832, 1.344, 19.367], [9.236, 6.541, 18.823], [4.443, 10.091, 24.131], [1.513, 8.419, 20.814], [4.355, 1.403, 20.693], [4.289, 4.762, 20.54], [8.112, 4.877, 19.137], [1.86, 1.342, 23.024], [9.697, 6.592, 24.127], [1.471, 6.581, 18.927], [5.741, 4.841, 24.5], [9.292, 3.073, 18.977], [4.444, 6.59, 24.13], [5.695, 3.091, 22.546], [7.868, 8.243, 19.022], [10.396, 0.415, 16.8], [4.271, 8.282, 20.718], [3.299, 8.342, 24.552], [3.975, 6.631, 18.885], [0.491, 1.342, 24.495], [9.484, 8.524, 20.333], [1.22, 2.634, 12.532], [1.57, 4.906, 20.896], [0.225, 3.194, 20.456], [2.971, 10.092, 22.74], [8.22, 10.093, 22.744], [5.739, 8.342, 24.505], [6.378, 9.562, 18.752], [0.372, 8.683, 15.25], [8.173, 1.722, 19.54], [1.633, 3.725, 14.016], [5.585, 0.745, 12.966], [2.851, 1.297, 17.157], [1.29, 10.344, 18.841], [8.569, 10.479, 16.63], [5.39, 3.37, 16.054], [6.73, 6.518, 18.902], [7.334, 0.566, 13.745], [8.927, 6.521, 14.178], [3.524, 5.062, 11.68], [3.699, 3.104, 16.782], [9.352, 0.145, 14.511], [2.685, 5.023, 13.226], [8.514, 8.718, 17.112], [2.813, 2.803, 15.007], [4.176, 2.969, 18.647], [1.599, 0.302, 14.829], [7.843, 1.842, 16.681], [1.662, 3.133, 19.032], [1.675, 10.32, 16.724], [4.833, 0.63, 10.389], [3.794, 10.083, 19.071], [0.547, 4.759, 15.102], [7.276, 3.438, 15.841]]}, "structure_after_r2SCAN": {"cell_angstrom": [10.5, 10.5, 30.0], "elements": "O O O Si O Si Si Si Si O O O Si O O Si O O Si O Si O O Si O Si O Si O Si O O O O O Si O O Si O Si O O O O O O Si O O O O O O O Si O Si Si Si Si O Si O O O O O Si O O O O Hf O Hf Hf O O O O O O O O O Hf Hf O O O Hf O Hf O O O O Hf O Hf O O O Hf O Hf Hf O O O O Hf Hf Hf O Hf Hf O Hf O O O Hf Hf Hf O O O Hf O Hf O O O O O O O O Hf O O O O O Ge Nb O O O Nb O O Nb O Ge Nb O O O O O O O O Nb O O O Nb", "tags": "101001111001011111000011000010001111110101010010000100011110101101010100221221221222211121211122222122112111212212211112111122121221112121111222111111111111111111111111111", "positions_angstrom": [[2.759, 5.591, 10.258], [8.64, 5.703, 7.724], [2.335, 9.84, 9.274], [5.654, 4.928, 6.914], [6.681, 10.021, 9.023], [6.043, 0.951, 9.324], [8.284, 5.309, 13.287], [0.536, 8.108, 11.985], [1.588, 4.836, 9.415], [6.353, 4.644, 8.36], [8.553, 8.902, 7.606], [0.584, 4.157, 10.459], [1.719, 0.686, 8.705], [9.573, 2.165, 11.009], [9.431, 7.918, 11.754], [8.528, 0.972, 10.784], [4.259, 9.153, 12.336], [8.231, 0.19, 12.148], [2.967, 1.622, 6.136], [2.766, 3.223, 5.825], [8.082, 9.222, 9.103], [2.188, 3.916, 8.194], [7.936, 7.747, 9.761], [2.407, 2.126, 11.401], [8.873, 7.211, 5.577], [7.969, 4.474, 8.571], [9.904, 9.843, 5.565], [2.728, 4.519, 6.778], [7.31, 4.609, 14.332], [0.227, 0.651, 6.106], [0.451, 7.987, 6.946], [4.494, 1.259, 5.642], [9.394, 4.326, 12.55], [9.096, 10.282, 9.811], [8.491, 4.425, 10.075], [2.697, 8.315, 9.585], [1.674, 1.672, 10.022], [6.52, 8.279, 11.739], [8.563, 2.838, 6.183], [3.56, 3.316, 11.233], [8.208, 5.837, 6.153], [7.224, 1.729, 10.132], [2.876, 1.287, 7.73], [7.83, 2.245, 14.274], [8.455, 3.114, 7.796], [5.592, 3.574, 6.049], [7.603, 6.056, 12.017], [9.53, 8.482, 6.392], [0.432, 0.506, 7.721], [6.58, 5.996, 6.106], [1.726, 0.815, 5.443], [1.009, 6.901, 12.982], [4.114, 5.325, 7.04], [0.811, 6.047, 8.732], [7.326, 1.817, 5.767], [7.916, 7.495, 11.362], [3.101, 0.919, 12.194], [4.538, 0.231, 11.981], [4.938, 7.908, 11.546], [1.43, 6.865, 7.48], [9.622, 3.768, 11.041], [1.761, 5.754, 6.329], [0.339, 9.84, 14.375], [0.646, 9.512, 12.804], [8.563, 4.352, 5.497], [4.219, 8.057, 10.094], [5.712, 1.647, 7.881], [1.507, 8.0, 10.691], [5.797, 2.002, 6.31], [7.005, 10.284, 15.486], [2.737, 7.598, 8.111], [9.898, 2.016, 5.802], [8.256, 3.157, 22.939], [9.73, 10.156, 24.323], [9.604, 4.951, 20.848], [9.731, 3.156, 24.323], [1.892, 8.406, 23.22], [8.7, 0.293, 18.841], [0.526, 4.904, 24.691], [3.005, 6.656, 22.936], [8.096, 4.673, 17.138], [5.726, 6.658, 22.742], [8.584, 1.407, 24.752], [3.333, 4.906, 24.75], [8.254, 6.659, 22.94], [9.576, 1.473, 20.96], [5.542, 3.139, 20.636], [2.883, 8.338, 19.387], [0.525, 8.407, 24.694], [4.721, 6.338, 11.997], [5.725, 10.156, 22.742], [5.449, 10.05, 20.583], [6.879, 4.876, 21.049], [0.134, 6.742, 20.566], [0.479, 3.155, 22.735], [5.774, 1.406, 24.699], [3.008, 3.156, 22.935], [8.585, 8.408, 24.752], [4.479, 3.155, 24.326], [6.95, 1.329, 20.996], [7.143, 1.407, 23.227], [3.332, 1.407, 24.749], [2.468, 8.766, 17.304], [6.944, 3.031, 19.186], [7.144, 4.907, 23.226], [6.865, 8.327, 21.104], [5.453, 6.622, 20.615], [0.141, 10.255, 20.656], [0.476, 10.155, 22.736], [2.98, 4.683, 17.215], [0.477, 6.657, 22.737], [8.586, 4.909, 24.751], [0.323, 6.598, 14.754], [7.141, 8.408, 23.229], [1.895, 4.904, 23.22], [1.603, 1.389, 21.126], [2.791, 5.046, 19.368], [2.885, 1.407, 19.561], [9.285, 6.612, 19.028], [4.476, 10.156, 24.326], [1.556, 8.494, 21.001], [4.393, 1.473, 20.907], [4.329, 4.802, 20.703], [8.177, 4.936, 19.329], [1.893, 1.407, 23.22], [9.73, 6.657, 24.323], [1.522, 6.648, 19.118], [5.774, 4.906, 24.696], [9.368, 3.13, 19.16], [4.477, 6.655, 24.326], [5.729, 3.155, 22.742], [7.899, 8.292, 19.237], [10.403, 0.245, 16.924], [4.312, 8.335, 20.906], [3.332, 8.406, 24.748], [4.03, 6.692, 19.066], [0.525, 1.407, 24.691], [9.53, 8.603, 20.516], [1.34, 2.667, 12.547], [1.612, 4.982, 21.076], [0.28, 3.251, 20.648], [3.004, 10.156, 22.936], [8.254, 10.157, 22.939], [5.773, 8.406, 24.701], [6.42, 9.63, 18.955], [0.442, 8.468, 15.284], [8.23, 1.777, 19.702], [1.878, 3.594, 14.096], [5.667, 0.751, 13.006], [2.854, 1.38, 17.336], [1.332, 10.437, 19.016], [8.539, 10.461, 16.781], [5.527, 3.429, 16.288], [6.777, 6.567, 19.098], [7.404, 0.584, 13.85], [9.034, 6.44, 14.187], [3.573, 5.05, 11.677], [3.819, 3.125, 16.971], [9.332, -0.083, 14.635], [2.901, 4.925, 13.3], [8.428, 8.722, 17.272], [3.074, 2.73, 15.128], [4.274, 2.966, 18.822], [1.572, 0.223, 14.986], [7.974, 1.913, 16.813], [1.737, 3.2, 19.239], [1.726, 10.369, 16.92], [4.867, 0.647, 10.41], [3.844, 10.149, 19.27], [0.717, 4.608, 15.1], [7.397, 3.486, 15.988]]}, "run_times": ["melt and quench of 2 cells with the learned potential PET-MAD, 64 runs (171 atoms): 3,231 to 6,951 s each on 4 vCPUs (AMD EPYC).", "r²SCAN relaxation, 127 runs (171 atoms): 97 to 907 s each on 16 vCPUs (AMD EPYC, Intel Xeon).", "HSE06 single point, 4 runs (171 atoms): 388 to 1,281 s each on 16 vCPUs (AMD EPYC, Intel Xeon)."]}